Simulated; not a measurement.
{"formula": "Na2Cu2MnTe4", "space_group": "C2/m", "property": "band gap", "method": {"name": "HSE06, without phonons or spin–orbit coupling", "program": "dft", "known_error": "In our tests HSE06 left no gap in two magnets that are measured to have one of about 1 eV or more."}, "notes": ["The calculation keeps the crystal's symmetry, so it could miss a gap that needs orbitals or charges to order, or atoms to pair.", "The remaining notes are on the crystal's structure and ground state.", "r²SCAN can give a metal moments that are too large, or that the real one lacks, and can choose the wrong order."], "structure": {"cell": {"a": 15.693, "b": 4.036, "c": 7.701, "beta": 113.24}, "sites": [["Na", "4i", 0.1305, 0, 0.5653], ["Cu", "4i", 0.3062, 0, 0.014], ["Mn", "2a", 0, 0, 0], ["Te", "4i", 0.2022, 0, 0.206], ["Te", "4i", 0.4838, 0, 0.2371]], "relaxed_in": "r²SCAN", "starting_structure": "a calculated one from the Alexandria database"}, "values": {"band_gap_eV": 0.0}, "ground_state": {"method": "r²SCAN", "program": "dft", "energy_above_hull_meV_per_atom": 33, "band_gap_eV": 0.0, "band_gap_with_spin_orbit_eV": 0.0, "magnetic_order": "ferromagnetic"}, "notes_on_the_results": {"notes": ["Neither spin has a gap at the Fermi level in HSE06."]}, "run_times": {"this_property": ["HSE06 single point with band energies, 2 runs (9 atoms, 80 k-points, bands at 9 k-points, spin-polarised): 42 s each on 16 vCPUs (AMD EPYC).", "PBEsol+U single point, 2 runs (9 atoms, 15 k-points, spin-polarised): 9 to 11 s each on 4 vCPUs (Intel Xeon).", "PBEsol+U search for the lowest filling of the orbitals (9 atoms, 15 k-points, spin-polarised, light settings): 9 s on 4 vCPUs (Intel Xeon).", "Together these used 24 vCPU-minutes."]}}